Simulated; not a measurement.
{"formula": "Ca8Pd2In", "space_group": "C2/m", "property": "orbital make-up of the electronic states", "method": {"name": "r²SCAN, with Löwdin's projections of the states", "program": "our DFT code", "known_error": "In our tests on 61 crystals, our DFT code and VASP agreed within 0.05 eV on a centre and 1 point on a share nine times in ten, but another choice of orbitals often changes a share by 10 to 60% of itself, and typically moves a centre by 0.1 eV, or by 0.3 for an early metal's d and 0.7 for a metal's p."}, "notes": ["Our DFT code projects the states on free atoms' orbitals, made orthogonal by Löwdin's method, and our own script averages over energy, so counts and shares are approximate.", "A shell's centre is the mean energy of the middle 80% of its filled states, over all its element's atoms, and its marks are the means around their 10% and 90% points. Its count includes its share of the bonds, so a formally empty shell has one too.", "Energies are from the Fermi level, and states are counted down to −12 eV, or −17 for In 5s and In 5p. A shell may have gaps between its marks, so its centre is a mean and needn't be a level. Weight in a distant band can pull a mark far out, and the centre too.", "Densities of states are of both spins, and are converged to about 5%, except beside narrow peaks and in dips. Those at the Fermi level are averaged over about 0.1 eV, so beside a steep edge they take in its tail.", "The rest of the states lies in shells that aren't named, such as most elements' outer s, or in no orbital, as between the atoms. Most metals' empty p shells aren't projected on, so their neighbours' counts and shares take in part of that weight.", "The empty d shell of Ca is projected on for the shares, and not for the counts.", "The d shell of Ca is wide enough to take in part of the neighbours' states, so its weight at the Fermi level can be too high.", "These states are calculated without spin–orbit coupling, which would split In 5p."], "structure": {"cell": {"a": 9.222, "b": 13.594, "c": 5.703, "beta": 104.02}, "sites": [["Ca", "4g", 0, 0.2435, 0], ["Ca", "4i", 0.3761, 0, 0.1955], ["Ca", "8j", 0.1938, 0.1314, 0.5798], ["Pd", "4h", 0, 0.3165, 0.5], ["In", "2a", 0, 0, 0]], "relaxed_in": "r²SCAN", "starting_structure": "a calculated one from the Alexandria database"}, "values": {"filled_shells": {"Pd 4d": {"electrons_per_atom": 9.7, "centre_eV": -2.99, "lower_mark_eV": -3.2, "upper_mark_eV": -2.8}, "In 5s": {"electrons_per_atom": 1.7, "centre_eV": -5.09, "lower_mark_eV": -5.6, "upper_mark_eV": -2.4}, "In 5p": {"electrons_per_atom": 3.8, "centre_eV": -1.1, "lower_mark_eV": -2.3, "upper_mark_eV": -0.2}}, "states_at_the_fermi_level_per_eV_per_atom": 0.59, "mean_states_per_eV_per_atom_in_ranges_from_the_fermi_level": {"−1.5 to 0 eV": 0.56, "−0.3 to 0 eV": 0.75, "0 to 0.3 eV": 0.55, "0 to 1.5 eV": 0.91}, "shares_at_the_fermi_level_percent": {"Ca 3d": 55, "In 5p": 15, "Pd 4d": 2, "the rest": 29}, "states_at_the_fermi_level_per_eV_per_atom_of_its_element": {"Ca 3d": 0.45, "Pd 4d": 0.056, "In 5s": 0.017, "In 5p": 0.95}}, "ground_state": {"method": "r²SCAN", "program": "our DFT code", "energy_above_hull_meV_per_atom": 64, "magnetic_order": "none"}, "notes_on_the_results": {"notes": ["Within 1.5 eV of the Fermi level the density of states, per eV and atom and averaged over about 0.1 eV, is highest (1.30) at +1.30 eV. Within 1.5 eV of the Fermi level it is lowest (0.36) at −1.20 eV."]}, "run_times": {"this_property": ["Our DFT code, r²SCAN single point with density of states, 2 runs (11 atoms, 175 k-points, 972-point k-mesh for the density of states): 99 s to 1.8 min each on 16 vCPUs (Intel Xeon).", "Of these, the runs added for the analysis of the shells (methods run: r²SCAN) used 28 vCPU-minutes.", "Of these, the runs added for the analysis of the Fermi level (methods run: r²SCAN) used 26 vCPU-minutes.", "A calculation may also rest on runs that weren't added for it."]}}